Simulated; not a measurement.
{"formula": "La3NiGe3", "space_group": "C2/m", "property": "magnetic ground state among collinear orders", "method": {"name": "r²SCAN", "program": "dft", "known_error": "On metals with no moment on V to Ni or in an f shell in our tests, it told rightly whether a magnet has a net moment or is an antiferromagnet in 4 of 7, gave moments to 7 of 18 that have no magnetic order, and made weak magnets' moments several times too large. Its competing phases and elements may have used any of our builds. Put on one zero, their energies agreed within 0.13 meV per atom in nine of ten, but about one magnetic run in fifty ended in another state."}, "notes": ["The moments are spins alone, and a site's is that within a sphere whose radius is about 0.4 of its atom's shortest bond.", "A label such as La2 counts that element's sites, in the structure's order.", "The polarisation is averaged over about 0.1 eV.", "r²SCAN can give a metal moments that are too large, or that the real one lacks, and can choose the wrong order."], "caution": "Some of these results are doubtful; see the notes after them.", "values": {"magnetic_order": "ferromagnetic", "kind_of_order_is_decided_in_this_method": false, "net_moment_μB_per_formula_unit": 1.06, "magnetisation_T": 0.073, "site_moments_μB": {"La2": 0.2, "La3": 0.12}, "spin_polarisation_at_fermi_level_percent": 6, "list_of_orders": [{"order": "parallel spins", "energy_meV_per_magnetic_atom": 0}, {"order": "spins opposed in none of the La2–La2 pairs at 3.86 Å and all at 11.60 Å", "energy_meV_per_magnetic_atom": 1.7}, {"order": "spins opposed in all of the La2–La2 pairs at 3.86 Å and none at 11.60 Å", "energy_meV_per_magnetic_atom": 3.6}, {"order": "spins opposed in all of the La2–La2 pairs at 3.86 Å and all at 11.60 Å", "energy_meV_per_magnetic_atom": 4.3}]}, "structure": {"cell": {"a": 11.362, "b": 4.372, "c": 14.528, "beta": 110.47}, "sites": [["La", "4i", 0.031, 0, 0.3897], ["La", "4i", 0.1052, 0, 0.9205], ["La", "4i", 0.2487, 0, 0.2346], ["Ni", "4i", 0.2621, 0, 0.6081], ["Ge", "4i", 0.3287, 0, 0.4587], ["Ge", "4i", 0.3935, 0, 0.9232], ["Ge", "4i", 0.4514, 0, 0.7603]], "relaxed_in": "r²SCAN", "starting_structure": "a calculated one from the Alexandria database"}, "ground_state": {"method": "r²SCAN", "program": "dft", "energy_above_hull_meV_per_atom": 55}, "notes_on_the_results": {"notes": ["By their coarse meshes of k-points, the list's energies can be several meV off.", "The magnetic order is undecided, since the lowest states are too close to rank with confidence. One of them has opposed spins and no net moment, and the values are for another.", "No state is clearly lower than this one, of those found from 13 collinear starts. The list's distances and energies, per magnetic atom, are from rougher runs with fewer k-points, on the structure relaxed from parallel spins. With the full k-points, and relaxed only where that promised a gain, the best other state lies 1.4 meV per magnetic atom higher. Most of the moment lies outside the spheres of the atoms that count as magnetic, so these energies aren't couplings between those atoms' spins. The list leaves out the state without moments, which lies at +38. One rougher run, whose opposed spins are slight within the atomic spheres, ended 3.2 meV per magnetic atom above parallel spins, and isn't counted among the other states. The atoms that count as magnetic here are 2/3 of the La."]}}